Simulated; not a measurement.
{"formula": "Ac3VN5", "space_group": "I4/mcm", "property": "band gap", "method": {"name": "HSE06, without phonons or spin–orbit coupling", "program": "dft", "known_error": "In our tests HSE06 and r²SCAN disagreed on which magnets are half-metals, as on Co₂MnSi and Co₂FeSi, and we have no test of one spin's gap against measurement."}, "notes": ["HSE06 exaggerates a metal's splitting of the spins, and can make a half-metal of one that really has no such gap, or no moments.", "The calculation keeps the crystal's symmetry, so it could miss a gap that needs orbitals or charges to order, or atoms to pair.", "The remaining notes are on the crystal's structure and ground state.", "r²SCAN can give a metal moments that are too large, or that the real one lacks, and can choose the wrong order."], "values": {"band_gap_eV": 0.0, "gap_of_one_spin_eV": 2.42, "sizes_of_the_largest_moments_within_atomic_spheres_μB": {"N": 0.63}}, "structure": {"cell": {"a": 7.138, "c": 11.645}, "sites": [["Ac", "4a", 0, 0, 0.25], ["Ac", "8h", 0.1751, 0.6751, 0], ["V", "4b", 0, 0.5, 0.25], ["N", "4c", 0, 0, 0], ["N", "16l", 0.1399, 0.6399, 0.3461]], "relaxed_in": "r²SCAN", "starting_structure": "a calculated one from the Alexandria database"}, "ground_state": {"method": "r²SCAN", "program": "dft", "energy_above_hull_meV_per_atom": 0, "band_gap_eV": 0.0, "band_gap_with_spin_orbit_eV": 0.0, "magnetic_order": "ferromagnetic"}, "notes_on_the_results": {"notes": ["It is a half-metal in HSE06: the majority spin has a gap of 2.42 eV, with the Fermi level about 0.2 eV above the gap's lower edge.", "In r²SCAN it isn't a half-metal."]}, "run_times": {"this_property": ["HSE06 single point with band energies (18 atoms, 3×3×3 k-mesh, bands at 11 k-points, spin-polarised): 3.0 min on 32 vCPUs (Intel Xeon).", "PBEsol+U single point (18 atoms, 2×2×2 k-mesh, spin-polarised): 20 s on 4 vCPUs (Intel Xeon).", "HSE06 single point (18 atoms, 3×3×3 k-mesh, spin-polarised): 82 s on 16 vCPUs (Intel Xeon).", "Together these used 2.0 vCPU-hours."]}}